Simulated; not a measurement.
{"formula": "Ag15InGa4", "space_group": "P4/mmm", "property": "optical response and colour of a metal", "method": {"name": "r²SCAN", "program": "dft", "known_error": "In our tests on 21 metals, its reflectance near 633 nm missed the measured one by 4 percentage points in the median, but by 19 to 28 in copper, TiN and AuAl₂, and in an earlier test by 38 in VN."}, "notes": ["The spectrum is that of independent particles, without local fields or spin–orbit coupling. The free electrons' damping isn't calculated, but taken as 0.1 eV. The transitions between bands are smeared by 0.1 eV, and their lifetimes, which would smooth peaks and dips, are left out.", "A reflectance is a flat surface's at normal incidence, and the colour is that of its mirror reflection in daylight. They and ε are means over polarisations. The film is free-standing and has that mean ε, and the sunlight is AM1.5G. The sphere is far smaller than the wavelength, and a value for a range is a mean over photon energy.", "r²SCAN puts the filled d bands of Ag too high, so any transitions from them begin too low, in a true metal by some tenths of an eV.", "The lowest plasmon is taken as the first energy at which ε₁ rises through zero with an ε₂ under 2, or under 5 if that zero is sharp."], "structure": {"cell": {"a": 4.096, "c": 20.533}, "sites": [["Ag", "1a", 0, 0, 0], ["Ag", "2e", 0, 0.5, 0.5], ["Ag", "2g", 0, 0, 0.2042], ["Ag", "2g", 0, 0, 0.4013], ["Ag", "4i", 0, 0.5, 0.1054], ["Ag", "4i", 0, 0.5, 0.3027], ["In", "1c", 0.5, 0.5, 0], ["Ga", "2h", 0.5, 0.5, 0.2038], ["Ga", "2h", 0.5, 0.5, 0.4015]], "relaxed_in": "r²SCAN", "starting_structure": "a calculated one from the Alexandria database"}, "values": {"unscreened_plasma_energy_of_free_electrons_eV": 7.81, "least_unscreened_plasma_energy_over_polarisations_eV": 7.54, "polarisation_of_plasmon_and_onset": "none, as they are those of the mean ε", "lowest_plasmon_eV": null, "interband_onset_eV": null, "reflectance_percent": {"450 nm": 65, "550 nm": 89, "633 nm": 90, "650 nm": 90}, "permittivity_at_633_nm": {"ε1": -22, "ε2": 5.8}, "interband_ε2": {"0.5 eV": 47, "0.75 eV": 26, "1 eV": 34, "1.25 eV": 25, "1.5 eV": 12, "2 eV": 4.6, "3 eV": 5.2, "5 eV": 3.8}, "plasmonic_quality_−ε1/ε2_at_633_nm": 3.7, "colour_CIELAB": {"L*": 95, "a*": -5, "b*": 16, "C*": 17}, "sunlight_absorbed_by_an_opaque_piece_percent": 15, "daylight_through_a_10_nm_film_percent": 43, "width_of_hyperbolic_range_eV": 0.0, "absorption_of_a_small_sphere_in_water_um2_per_um3": {"400 to 700 nm": 26, "700 to 1350 nm": 1.3}, "mean_interband_ε2_from_800_to_2500_nm": 27}, "ground_state": {"method": "r²SCAN", "program": "dft", "energy_above_hull_meV_per_atom": 36, "magnetic_order": "none"}, "notes_on_the_results": {"notes": ["The free electrons' plasma energy is 7.81 eV (7.9 across c and 7.5 along c). The mean ε₁ first rises through zero at 8.47 eV, but with an ε₂ of 2.1 that is too damped to count as a plasmon. With such a loss a zero counts only if its width is under a fifth of its energy, and this one's width is 7.10 eV. The mean ε has no plasmon up to 22 eV.", "Up to 8 eV, the mean ε₂ of the transitions between bands has a local peak of 5.9 at 3.5 eV. It is already over 1 at 0.3 eV, the lowest energy that is looked at, so no onset is given.", "The absorption of a small sphere of it in water has no strong, clear peak between 0.5 and 5 eV, but rises to 114 μm² per μm³ by 5 eV. The sphere's plasmon needs ε₁ near −3.5 and a small ε₂."]}, "run_times": {"this_property": ["r²SCAN single point with independent-particle optics (20 atoms, 256 k-points, 128-point k-mesh for the optics, 284 bands, k·p interpolation between the k-points): 81 s on 16 vCPUs (Intel Xeon)."]}}